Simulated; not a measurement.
{"formula": "Y3Ga5SnO14", "space_group": "P321", "property": "electronic permittivity and Born charges", "method": {"name": "HSE06 perturbation theory, with the ions held, on the structure from r²SCAN", "program": "dft", "known_error": "In our tests of HSE06 on 19 crystals without moments, the electronic permittivity was typically 2% from the measured one, and at worst 35% too low."}, "notes": ["The indices and the reflectance, at normal incidence, hold well below the gap and above the vibrations, and the polarisability is by Clausius and Mossotti's relation. A single permittivity is a mean over directions, and the single index and the reflectance follow from the mean electronic permittivity. The principal indices are listed lowest first, and the birefringence is their spread.", "Tensors have x along a and y in the plane of a and b, and a Born tensor is that of the atom at its site's listed position, with a row for each direction of the field. An element's sites are numbered in the structure's order.", "The values leave out spin–orbit coupling.", "The remaining notes are on the crystal's structure and ground state.", "The gap in r²SCAN is typically 20 to 30% too narrow, by our tests."], "caution": "Some of these results are doubtful; see the notes after them.", "values": {"electronic_permittivity": 3.56, "refractive_index": 1.89, "principal_refractive_indices": [1.873, 1.873, 1.915], "birefringence": 0.043, "reflectance_below_the_gap": 0.094, "electronic_polarisability_Å3_per_formula_unit": 31.0, "electronic_permittivity_tensor": [[3.51, 0, 0], [0, 3.51, 0], [0, 0, 3.67]], "born_charges_e": [{"site": "Y", "mean": 3.83, "tensor": [[4.09, 0, 0], [0, 3.69, -0.12], [0, -0.04, 3.69]]}, {"site": "Ga1", "mean": 2.66, "tensor": [[2.56, -0.07, 0], [0.07, 2.56, 0], [0, 0, 2.88]]}, {"site": "Ga2", "mean": 3.04, "tensor": [[3.17, 0, 0], [0, 2.73, 0.22], [0, -0.03, 3.22]]}, {"site": "Sn", "mean": 3.89, "tensor": [[3.73, 0, 0], [0, 3.73, 0], [0, 0, 4.22]]}, {"site": "O1", "mean": -2.07, "tensor": [[-1.98, 0.05, 0], [-0.05, -1.98, 0], [0, 0, -2.23]]}, {"site": "O2", "mean": -2.15, "tensor": [[-2.01, 0.16, 0.44], [0.19, -2.17, 0.11], [0.42, 0.03, -2.27]]}, {"site": "O3", "mean": -2.13, "tensor": [[-2.3, 0.16, 0.07], [0.07, -1.99, -0.4], [0.04, -0.42, -2.11]]}]}, "structure": {"cell": {"a": 7.997, "c": 5.099}, "sites": [["Y", "3e", 0.4266, 0, 0], ["Ga", "2d", "1/3", "2/3", 0.4647], ["Ga", "3f", 0.7554, 0, 0.5], ["Sn", "1a", 0, 0, 0], ["O", "2d", "1/3", "2/3", 0.8188], ["O", "6g", 0.0721, 0.2303, 0.7535], ["O", "6g", 0.1334, 0.6714, 0.2889]], "relaxed_in": "r²SCAN", "starting_structure": "a guess, made by putting other elements into another crystal's structure, and relaxing or resizing it with learned potentials"}, "ground_state": {"method": "r²SCAN", "program": "dft", "energy_above_hull_meV_per_atom": 64, "magnetic_order": "none"}, "notes_on_the_results": {"notes": ["Those differ slightly, which adds to the error of any difference between the runs, and can by itself fail a check.", "The field's k-mesh was a little too coarse. So HSE06's response is corrected by two thirds of the change that r²SCAN shows from that mesh to a converged one, since HSE06's electronic permittivity changed by about that share in our tests. Uncorrected, the mean electronic permittivity is 3.53.", "The structure's stability wasn't tested in HSE06. In r²SCAN a vibration at Γ is imaginary, at 60i cm⁻¹."]}, "run_times": {"this_property": ["HSE06 single point (23 atoms, 9 k-points): 10 s on 16 vCPUs (Intel Xeon).", "HSE06 DFPT permittivity and Born charges with their ground state (23 atoms, 9 k-points): 7.0 min on 16 vCPUs (Intel Xeon).", "r²SCAN DFPT permittivity and Born charges with their ground state (23 atoms, 9 k-points): 74 s on 4 vCPUs (Intel Xeon).", "r²SCAN DFPT permittivity and Born charges with their ground state (23 atoms, 36 k-points, further k-points of its own for the field's response): 20 s on 16 vCPUs (AMD EPYC).", "Together these used 2.1 vCPU-hours."]}}